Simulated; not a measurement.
{"formula": "WMoSe4", "space_group": "P-6m2", "property": "Seebeck coefficient against doping and temperature", "of": {"carriers": "electrons"}, "method": {"name": "Boltzmann equation at a constant relaxation time, on HSE06's bands with spin–orbit coupling, as our own script fitted them to its levels and r²SCAN's", "program": "The DFT code and BoltzTraP2 26.3.1", "known_error": "In our tests on 16 doped crystals with gaps under 1 eV in r²SCAN, it missed 66 measured coefficients by 20 μV/K in the median, and nine in ten by under 70. Our checks add no k-points between the lines that a note describes, so a value can occasionally be off by several times what they show, above all where many bands cross near an edge, as in a supercell."}, "notes": ["Each mass is that of one parabolic band with as many electrons and the same conductivity or Seebeck coefficient.", "The values without an axis are for grains of all orientations side by side.", "While one sign of carrier conducts, the coefficient depends on how the relaxation time changes with energy, and not on its length. The second set of values has scattering in proportion to the density of states, which in doped crystals missed measurements by more, nearly always falling short, and sometimes had the wrong sign.", "Doping only moves the Fermi level in the static crystal's bands, which is crude at 10²¹ per cm³. Phonon drag and polarons are left out, and whether the crystal can be so doped or so heated isn't calculated."], "caution": "The crystal's structure or ground state is in some doubt; see the notes after the results.", "values": {"net_doping_per_cm3": [1e+18, 1e+19, 1e+20, 1e+21], "seebeck_coefficient_microvolt_per_K": {"300 K": [-510, -317, -155, -69], "600 K": [-648, -451, -264, -116], "900 K": [-710, -519, -325, -150]}, "seebeck_coefficient_with_scattering_by_density_of_states_microvolt_per_K": {"300 K": [-420, -226, -69, -32], "600 K": [-542, -345, -162, -50], "900 K": [-604, -420, -229, -77]}, "seebeck_coefficient_by_axis_microvolt_per_K": {"a": {"300 K": [-501, -308, -148, -67], "600 K": [-640, -443, -257, -114], "900 K": [-704, -514, -321, -149]}, "c": {"300 K": [-577, -378, -188, -77], "600 K": [-683, -485, -292, -123], "900 K": [-733, -536, -340, -152]}}, "conductivity_over_relaxation_time_1e18_per_ohm_m_s": {"300 K": [0.068, 0.66, 5.5, 36], "600 K": [0.046, 0.46, 4.3, 34], "900 K": [0.037, 0.36, 3.5, 29]}, "conductivity_over_relaxation_time_by_axis_1e18_per_ohm_m_s": {"a": {"300 K": [0.089, 0.86, 6.8, 42], "600 K": [0.056, 0.56, 5.2, 39], "900 K": [0.043, 0.43, 4.2, 34]}, "c": {"300 K": [0.025, 0.26, 2.8, 26], "600 K": [0.026, 0.26, 2.6, 24], "900 K": [0.023, 0.23, 2.3, 20]}}, "undoped_seebeck_coefficient_microvolt_per_K": {"600 K": -83, "900 K": -34}, "undoped_seebeck_coefficient_with_scattering_by_density_of_states_microvolt_per_K": {"600 K": 272, "900 K": 302}, "undoped_seebeck_coefficient_by_axis_microvolt_per_K": {"a": {"600 K": 19, "900 K": 54}, "c": {"600 K": -839, "900 K": -635}}, "undoped_conductivity_over_relaxation_time_1e18_per_ohm_m_s": {"600 K": 4.3e-05, "900 K": 0.0045}, "undoped_conductivity_over_relaxation_time_by_axis_1e18_per_ohm_m_s": {"a": {"600 K": 5.6e-05, "900 K": 0.006}, "c": {"600 K": 1.5e-05, "900 K": 0.0017}}, "undoped_carriers_of_each_sign_per_cm3": {"600 K": 480000000000000.0, "900 K": 6.2e+16}, "fermi_level_above_the_conduction_band_bottom_eV": {"300 K": [-0.09, -0.03, 0.05, 0.19], "600 K": [-0.25, -0.13, -0.01, 0.17], "900 K": [-0.45, -0.27, -0.09, 0.13]}, "conductivity_mass_in_electron_masses": {"300 K": [0.42, 0.43, 0.51, 0.77], "600 K": [0.61, 0.61, 0.65, 0.84], "900 K": [0.78, 0.78, 0.8, 0.96]}, "seebeck_mass_in_electron_masses": {"300 K": [1.1, 1.2, 1.4, 2.4], "600 K": [1.7, 1.7, 1.8, 2.2], "900 K": [1.9, 1.9, 1.9, 2.0]}, "highest_power_factor_over_relaxation_time_1e10_W_per_m_K2_s": {"300 K": 18, "600 K": 46, "900 K": 67}, "doping_at_that_power_factor_per_cm3": {"300 K": 8e+20, "600 K": 7e+20, "900 K": 8e+20}, "seebeck_coefficient_at_that_power_factor_microvolt_per_K": {"300 K": -77, "600 K": -136, "900 K": -163}, "with_a_coefficient_of_at_least_100_microvolt_per_K": {"highest_power_factor_over_relaxation_time_1e10_W_per_m_K2_s": {"300 K": 15}, "doping_at_that_power_factor_per_cm3": {"300 K": 4e+20}, "seebeck_coefficient_at_that_power_factor_microvolt_per_K": {"300 K": -101}}, "gap_of_these_bands_eV": 1.27}, "structure": {"cell": {"a": 3.305, "c": 13.125}, "sites": [["W", "1a", 0, 0, 0], ["Mo", "1d", "1/3", "2/3", 0.5], ["Se", "2h", "1/3", "2/3", 0.1267], ["Se", "2i", "2/3", "1/3", 0.3737]], "relaxed_in": "r²SCAN+rVV10", "starting_structure": "a calculated one from the Open Quantum Materials Database"}, "ground_state": {"method": "r²SCAN+rVV10", "program": "dft", "energy_above_hull_meV_per_atom": 3, "magnetic_order": "none"}, "notes_on_the_results": {"notes": ["The bands are r²SCAN's, corrected by a fit to HSE06's own levels at 57 k-points. Near the edges the fit misses a point that is left out of it by about 7 meV, on average.", "The bands have a gap of 1.27 eV, against a gap of 0.99 eV in r²SCAN with spin–orbit coupling.", "The sums count the calculated bands' states within 1.2 eV of the band edges, with BoltzTraP2's limit on the Fermi function's argument (fd._FD_XMAX) set to 60. For the second set, our script finds the mean squared velocity at each energy in bins of 0.005 meV, on up to eight randomly shifted k-meshes.", "BoltzTraP2 interpolated the bands from 952 k-points that symmetry leaves distinct, and misses further points near the edges by about 1 meV. The crystal's lattice planes lie up to 13.1 Å apart, so each k-point near a band edge was put on a line of 12 across the zone, at right angles to those planes. As a check, the sums were repeated with lines of half as many, and with a Fourier series that is smoother from one line to the next, each time with other random shifts. That changes the given tables of Seebeck coefficients and conductivities by 1% or less, with a coefficient's size taken as at least 86 μV/K and at most 500.", "At 900 K and light doping, the undoped crystal's own electrons and holes shrink the second set's values. Those values then hang on the gap.", "The undoped values hang on the gap, and the coefficient above all on the assumption that electrons and holes have the same relaxation time. At 600 and 900 K the two sets disagree even in its sign, so the bands alone don't settle it. At 600 and 900 K they hold only for a perfect crystal, since a real one's defects can outnumber so few carriers. At 300 K so few carriers cross the gap that they aren't given.", "The highest power factor is sought among the dopings of 10¹⁷ to 10²¹ per cm³ that give the coefficient the carriers' own sign, and leave the Fermi level within 0.5 eV of the gap. At 300 K its coefficient is under 100 μV/K in size, so the carriers' own conduction of heat would leave a poor thermoelectric.", "The remaining notes are on the crystal's structure and ground state.", "The crystal's relaxation began in space group Amm2 with 6 atoms in the primitive cell, and ended within 0.03 Å of the higher symmetry of space group P-6m2.", "At its size, the gap in r²SCAN+rVV10 is typically 20 to 40% too narrow, by our tests, and can be under half the real one."]}, "run_times": {"this_property": ["r²SCAN single point, 2 runs (6 atoms): 6 s (96 k-points) and 13 s (363 k-points) on 4 vCPUs (AMD EPYC).", "r²SCAN single point with band energies, 3 runs (6 atoms, 96 k-points): from 12 s (bands at 131 k-points) to 16 s (bands at 56 k-points) on 4 vCPUs (AMD EPYC), summing to 42 s.", "r²SCAN+SOC single point with band energies, 8 runs (6 atoms, 96 k-points): from 15 s (bands at 72 k-points) to 56 s (bands at 140 k-points) on 16 vCPUs, summing to 4.2 min.", "r²SCAN+SOC single point with band energies (6 atoms, 96 k-points, bands at 12 k-points): 32 s on 4 vCPUs (AMD EPYC).", "Gaussian-process model of a hybrid's correction to the bands, 3 runs: 1 to 2 s each on 4 vCPUs (AMD EPYC), summing to 4 s.", "HSE06+SOC single point with band energies, 2 runs (6 atoms, 30 k-points, light settings): 87 s (bands at 25 k-points) and 89 s (bands at 20 k-points) on 16 vCPUs (AMD EPYC).", "BoltzTraP2, band interpolation and Boltzmann transport, 3 runs (6 atoms, 12 bands): from 26 s (682 irreducible k-points) to 28 s (952 irreducible k-points) on 4 vCPUs (AMD EPYC), summing to 81 s.", "Together these used 2.1 vCPU-hours."]}}